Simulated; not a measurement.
{"formula": "La2CuSbS6", "space_group": "P2_1/c", "property": "Bader charges", "method": {"name": "r²SCAN, with Bader's analysis of the density", "program": "our DFT code", "known_error": "In our tests on over 100 crystals, our DFT code's and VASP's mean charges of an element differed by 0.01 e in the median, and by about 0.3 e at most, in perchlorates, where our DFT code's match a calculation with all the electrons."}, "notes": ["Sites are numbered by element in the order of the structure's list, and are given only where an element's atoms differ by 0.05 e or more.", "A Bader charge is not an oxidation state: in a salt it's usually smaller, and in an alloy it also counts how the atoms share the space.", "Our own script averages the atoms' charges, and gives any maximum of the density on a bond between two like atoms of a non-metal or metalloid to those atoms.", "Electrons between the atoms, as in an electride, count as an atom's unless the density has a maximum there.", "The values leave out spin–orbit coupling.", "The remaining notes are on the crystal's structure and ground state.", "r²SCAN puts Cu's and Ag's filled d levels too high, so such a compound's gap is typically 0.6 to 1.1 eV too narrow, and can close."], "values": {"mean_charges_e": {"La": 1.97, "Cu": 0.68, "Sb": 1.58, "S": -1.03}, "charges_of_unlike_sites_e": {"S1": -1.04, "S2": -1.06, "S3": -1.0}, "mean_basin_volumes_Å3": {"La": 20.7, "Cu": 11.5, "Sb": 15.6, "S": 25.5}}, "structure": {"cell": {"a": 6.542, "b": 7.243, "c": 11.32, "beta": 124.36}, "sites": [["La", "4e", 0.2125, 0.1018, 0.7492], ["Cu", "2a", 0, 0, 0], ["Sb", "2d", 0.5, 0, 0.5], ["S", "4e", 0.1289, 0.1841, 0.4486], ["S", "4e", 0.266, 0.6886, 0.4513], ["S", "4e", 0.3517, 0.0208, 0.241]], "relaxed_in": "r²SCAN", "starting_structure": "a calculated one from the Alexandria database"}, "ground_state": {"method": "r²SCAN", "program": "our DFT code", "energy_above_hull_meV_per_atom": 74, "magnetic_order": "none"}, "run_times": {"this_property": ["Our DFT code, r²SCAN single point with Bader charges (20 atoms, 200 k-points): 38 s on 16 vCPUs (AMD EPYC)."]}}